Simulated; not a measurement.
{"formula": "Sr2RuO4", "space_group": "I4/mmm", "property": "relaxed structure and ground state", "method": {"name": "r²SCAN0", "program": "dft", "in_general": "The crystal is relaxed with density functional theory in a plane-wave PAW code, using r²SCAN0, a hybrid of r²SCAN with a quarter of exact exchange, with spin. DFT starts from a learned potential's guess (PET-MAD or PET-OMat) where that lies near the starting structure, and from the starting structure too where the guess goes far. A few collinear magnetic orders are tried wherever a moment survives, and the relaxation keeps the starting symmetry unless such an order lowers it. All this is at 0 K, for perfectly ordered crystals, without zero-point energy, spin–orbit coupling, a Hubbard U or long-range dispersion forces. Here r²SCAN relaxes each crystal first and searches its magnetic orders. r²SCAN0 then relaxes it again on a coarser k-mesh, and its energy is corrected to the usual mesh by the change that r²SCAN shows between the two. In HSE06, where we tested it, that leaves an error of about 2 meV per atom in an insulator, and up to 20 in a metal. Where both functionals give a crystal no moments and a gap of over 0.15 eV, and r²SCAN shows that the coarser mesh displaces its structure, that is corrected in the same way."}, "caution": "Some of these results are doubtful; see the notes after them.", "structure": {"cell": {"a": 3.865, "c": 12.661}, "sites": [["Sr", "4e", 0, 0, 0.3528], ["Ru", "2a", 0, 0, 0], ["O", "4c", 0, 0.5, 0], ["O", "4e", 0, 0, 0.1612]], "relaxed_in": "r²SCAN0", "starting_structure": "a measured one from the Crystallography Open Database", "before_relaxation": {"space_group": "I4/mmm", "cell": {"a": 3.871, "c": 12.702}, "sites": [["Sr", "4e", 0, 0, 0.3538], ["Ru", "2a", 0, 0, 0], ["O", "4c", 0, 0.5, 0], ["O", "4e", 0, 0, 0.163]]}}, "values": {"volume_Å3_per_atom": 13.51, "density_g_per_cm3": 5.98, "formation_energy_eV_per_atom": -2.4, "band_gap_eV": 2.55, "least_direct_gap_eV": 2.55, "magnetic_order": "antiferromagnetic", "net_spin_moment_μB_per_formula_unit": 0.0, "largest_atomic_spin_moment_μB": 1.08}, "measured": ["Measured at an unlisted temperature: a = 3.871 Å and c = 12.702 Å (Miwa et al., Journal of the European Ceramic Society, 2007; COD 1542588). The relaxed volume is 0.6% smaller. In the measured cell, the relaxed fractional coordinates put every atom within 0.03 Å of its measured place."], "notes_on_the_results": {"notes": ["Relaxed Sr₂RuO₄: space group I4/mmm, 7 atoms in the primitive cell, 13.51 Å³ per atom, 5.98 g/cm³", "Neighbours: Sr has 9 O (1 at 2.43, 4 at 2.68 and 4 at 2.74 Å). Ru has 6 O (4 at 1.93 and 2 at 2.04 Å) [RuO₆ octahedron]. O1 has 2 Ru at 1.93 Å (180° apart) and 4 Sr at 2.68 Å. O2 has 1 Ru at 2.04 Å and 5 Sr (1 at 2.43 and 4 at 2.74 Å). The shortest Sr–Ru distance is 3.31 Å, Sr–Sr 3.73 Å and Ru–Ru 3.87 Å.", "Formation energy: −2.400 eV per atom, from fcc Sr (space group Fm-3m, ferromagnetic in the lowest state that our search found in r²SCAN0, unlike the real metal), hcp Ru (space group P6_3/mmc) and O₂ molecules.", "Magnetism: antiferromagnetic, with no net moment. Spins are opposed in all of the Ru–Ru pairs at 3.87 Å and in none at 5.47 Å. The spins form alternating (110) layers, 2.7 Å apart. The pairs that O bridges at over 140° are Ru–O–Ru at 3.87 Å (180°), all opposed. The moments within atomic spheres, whose radii are about 0.4 of each atom's shortest bond and so grow with it, are Ru ±1.08, O1 ±0.12 μB. r²SCAN's lowest order has no gap, so the orders were also searched in r²SCAN with a U, and its best with opposed spins was then relaxed in r²SCAN0, as were parallel spins. In r²SCAN0 it lies 185 meV per Ru below them, give or take 140 on these k-meshes. Only one of the two has a gap, so they may differ in the state of their orbitals and not just in the coupling of their spins. So that difference isn't given as the energy between orders. In r²SCAN itself, the best order with opposed spins lies 2.1 meV per Ru above parallel spins.", "This state shifts atoms by up to 0.04 Å, which is averaged out in the structure above. Before that averaging, Ru has 6 O (2 at 1.89, 2 at 1.97 and 2 at 2.04 Å).", "r²SCAN0 began from r²SCAN's result, and ran on a coarser k-mesh. r²SCAN makes this crystal a metal, unlike r²SCAN0, so it can't correct the energy for that mesh, which may leave it off by a few meV per atom.", "r²SCAN had relaxed the crystal to 13.72 Å³ per atom.", "Band gap (r²SCAN0): 2.55 eV, direct. That is in the zone of the magnetic cell, which is twice as large as the crystal's primitive cell and folds its bands. On this structure r²SCAN has no gap."]}, "run_times": {"this_calculation": ["r²SCAN single point, 13 runs: from 3 s (7 atoms, 243 k-points, light settings) to 59 s (14 atoms, 100 k-points, spin-polarised) on 4 vCPUs, summing to 5.6 min.", "r²SCAN single point, 9 runs (spin-polarised): from 12 s (14 atoms, 144 k-points, light settings) to 71 s (28 atoms, 400 k-points) on 16 vCPUs, summing to 5.0 min.", "r²SCAN relaxation, 3 runs (spin-polarised): from 36 s (7 atoms, 400 k-points, 7 steps) to 87 s (28 atoms, 120 k-points, 6 steps) on 16 vCPUs, summing to 3.2 min.", "r²SCAN+U single point, 14 runs: from 5 s (7 atoms, 243 k-points, light settings) to 56 s (7 atoms, 972 k-points, spin-polarised) on 4 vCPUs (Intel Xeon), summing to 5.2 min.", "r²SCAN+U single point, 2 runs (14 atoms, spin-polarised): 9 s (144 k-points, light settings) and 22 s (200 k-points) on 16 vCPUs (AMD EPYC).", "r²SCAN+U search for the lowest filling of the orbitals, 2 runs (spin-polarised, light settings): 8 s (14 atoms, 3×3×3 k-mesh) and 87 s (7 atoms, 32 k-points) on 4 vCPUs (Intel Xeon).", "r²SCAN0 single point, 7 runs (spin-polarised): from 76 s (7 atoms, 200 k-points) to 8.4 min (14 atoms, 100 k-points) on 16 vCPUs, summing to 31 min.", "PBEsol+U single point, 11 runs (spin-polarised): from 3 s (7 atoms, 32 k-points) to 30 s (14 atoms, 3×3×3 k-mesh) on 4 vCPUs, summing to 1.8 min.", "PBEsol+U search for the lowest filling of the orbitals, 3 runs (spin-polarised, light settings): from 22 s (7 atoms, 32 k-points) to 3.7 min (14 atoms, 3×3×3 k-mesh) on 4 vCPUs, summing to 5.6 min.", "r²SCAN0 relaxation, 3 runs (spin-polarised): from 5.6 min (7 atoms, 200 k-points, 6 steps) to 24 min (14 atoms, 100 k-points, 7 steps) on 16 vCPUs (AMD EPYC), summing to 52 min.", "r²SCAN single point with band energies, 3 runs (14 atoms, 504 k-points, spin-polarised): from 36 s (bands at 15 k-points) to 51 s (bands at 347 k-points) on 16 vCPUs (AMD EPYC), summing to 2.1 min.", "r²SCAN0 single point with band energies (14 atoms, 90 k-points, bands at 5 k-points, spin-polarised): 5.8 min on 16 vCPUs (Intel Xeon).", "Together these used 28 vCPU-hours."]}}